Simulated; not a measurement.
{"formula": "Na2HgIn3", "space_group": "Pmm2", "property": "Bader charges", "method": {"name": "r²SCAN, with Bader's analysis of the density", "program": "our DFT code", "known_error": "In our tests on over 100 crystals, our DFT code's and VASP's mean charges of an element differed by 0.01 e in the median, and by about 0.3 e at most, in perchlorates, where our DFT code's match a calculation with all the electrons."}, "notes": ["Sites are numbered by element in the order of the structure's list, and are given only where an element's atoms differ by 0.05 e or more.", "A Bader charge is not an oxidation state: in a salt it's usually smaller, and in an alloy it also counts how the atoms share the space.", "Our own script averages the atoms' charges, and gives any maximum of the density on a bond between two like atoms of a non-metal or metalloid to those atoms.", "Electrons between the atoms, as in an electride, count as an atom's unless the density has a maximum there.", "The values leave out spin–orbit coupling."], "values": {"mean_charges_e": {"Na": 0.81, "Hg": -0.69, "In": -0.31}, "charges_of_unlike_sites_e": {"In1": -0.3, "In2": -0.23, "In3": -0.41}, "mean_basin_volumes_Å3": {"Na": 9.9, "Hg": 33.8, "In": 33.0}}, "structure": {"cell": {"a": 3.484, "b": 5.019, "c": 8.725}, "sites": [["Na", "1a", 0, 0, 0], ["Na", "1b", 0, 0.5, 0.4852], ["Hg", "1c", 0.5, 0, 0.3248], ["In", "1c", 0.5, 0, 0.655], ["In", "1d", 0.5, 0.5, 0.1619], ["In", "1d", 0.5, 0.5, 0.8257]], "relaxed_in": "r²SCAN", "starting_structure": "a calculated one from the Alexandria database"}, "ground_state": {"method": "r²SCAN", "program": "our DFT code", "energy_above_hull_meV_per_atom": 11, "magnetic_order": "none"}, "run_times": {"this_property": ["Our DFT code, r²SCAN single point with Bader charges (6 atoms, 560 k-points): 42 s on 4 vCPUs (Intel Xeon)."]}}